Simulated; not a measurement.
{"formula": "C20H14O2", "space_group": "P-1", "property": "point defect", "of": {"defect": "F on O's site"}, "method": {"name": "r²SCAN+rVV10 supercell at one k-point, searched from several starting structures in PBEsol, corrected for its size, and set against HSE06's band edges", "program": "VASP 6.6.1, with our DFT code for the band edges and the permittivity, and pydefect 0.10.1 for the correction"}, "notes": ["Charges from +1 to −1 were calculated, in a supercell of 108 atoms whose images lie 9.9 Å apart. There, at one mean-value k-point, away from Γ, VASP relaxed ten defect structures with PBEsol, and then, with r²SCAN+rVV10, the best at each charge that the defect held. A relaxation stops, often at its first step in the second functional, once it is predicted to gain under 4 meV more in the first or 8 meV in the second, and that gain is counted. One that runs out of steps may have up to 50 meV left. The size correction (after Kumagai and Oba) uses a static permittivity of 2.8 to 4.4 by axis.", "The remaining notes are on the crystal's structure and ground state.", "In a crystal of molecules, the gap in r²SCAN+rVV10 was typically 35 to 45% narrower than by G₀W₀ in our tests."], "caution": "Some of these results are doubtful; see the notes after them.", "values": {"host_band_gap_eV": 3.58, "stable_charges": [1, 0], "further_charges_may_be_stable": true, "transition_levels": [{"charges": "+1/0", "above_valence_band_eV": 1.35, "below_conduction_band_eV": 2.22}], "formation_energy_with_fermi_level_at_valence_band_top_eV": {"+1": -0.49, "0": 0.86, "-1": 5.08}, "formation_energy_with_fermi_level_in_mid_gap_eV": 0.86, "growth_for_these_energies": {"chemical_potentials_from_elements_at_0_K_eV": {"F": -3.29, "O": -2.56}, "in_equilibrium_with": ["the phases into which the crystal would decompose, in its place", "elemental C", "solid CH₄ from the Materials Project", "solid H₂O from the Materials Project", "solid (H₃O)F from the Materials Project"]}, "unpaired_electrons": {"+1": 0, "0": 1}, "capture_of_a_carrier": {"charge_before": 1, "captures": "electron", "zero_phonon_line_eV": 2.22, "relaxation_energy_eV": 0.2, "mean_phonon_energy_meV": 88, "huang_rhys_factor": null, "classical_barrier_to_nonradiative_capture_eV": 5.16, "emission_peak_if_radiative_eV": 2.02, "emission_width_at_300_K_eV": 0.32}}, "structure": {"cell": {"a": 6.359, "b": 7.184, "c": 8.686, "alpha": 68.93, "beta": 82.37, "gamma": 63.92}, "sites": [["C", "2i", 0.0099, 0.1834, 0.1372], ["C", "2i", 0.0321, 0.2068, 0.2852], ["C", "2i", 0.1636, 0.213, 0.0104], ["C", "2i", 0.2087, 0.262, 0.3074], ["C", "2i", 0.2454, 0.2656, 0.4713], ["C", "2i", 0.3407, 0.2658, 0.0328], ["C", "2i", 0.3538, 0.589, 0.3617], ["C", "2i", 0.363, 0.2909, 0.1799], ["C", "2i", 0.3753, 0.3898, 0.4825], ["C", "2i", 0.4787, 0.6972, 0.3788], ["H", "2i", 0.0836, 0.8211, 0.6144], ["H", "2i", 0.1258, 0.862, 0.878], ["H", "2i", 0.1479, 0.1945, 0.8943], ["H", "2i", 0.2342, 0.6616, 0.2568], ["H", "2i", 0.4621, 0.2867, 0.9354], ["H", "2i", 0.463, 0.8519, 0.2863], ["H", "2i", 0.5051, 0.326, 0.1981], ["O", "2i", 0.1784, 0.1618, 0.5972]], "relaxed_in": "r²SCAN+rVV10", "starting_structure": "a measured one from the Crystallography Open Database"}, "ground_state": {"method": "r²SCAN+rVV10", "program": "our DFT code", "energy_above_hull_meV_per_atom": 198, "magnetic_order": "none"}, "notes_on_the_results": {"notes": ["Aligned by the mean electrostatic potential, HSE06's valence-band top lies 0.50 eV below r²SCAN+rVV10's, and its conduction-band bottom 0.40 eV above r²SCAN+rVV10's, whose gap is 2.68 eV with the supercell's settings. Unless it is said below, a deep level stays put while those edges move, so its depth changes by that edge's shift.", "At a charge of +1, it has 1 C at 1.34 Å, where O had 1 C at 1.23 Å. At a charge of 0, with one unpaired electron, it has 1 C at 1.38 Å, where O had 1 C at 1.23 Å.", "By these energies the crystal can't form from H₂ and O₂ at 1000 K and 1 bar (−0.71 eV for H and −1.10 eV for O), so, of the growths that its competing phases allow, the one that needs the least of those gases is taken, whether or not it is the best. These energies put the crystal 198 meV per atom above its competing phases of other formulas, so it is taken as level with them, which narrows the chemical potentials' range or fixes them.", "At a charge of +1 the defect can capture an electron from the conduction-band bottom, which frees 2.22 eV. The atoms then move, by 1.6 amu^½ Å in mass-weighted distance, and give 0.20 eV to phonons, so the emission peaks at 2.02 eV. Of that relaxation, 0.06 eV is the correction for the cell's size, mostly for the ions' polarisation beyond it. The motion and its forces are only those within the cell. By the forces that set off that motion, the phonons' mean energy is 88 meV, and so the Huang–Rhys factor is 2.3. That makes the band 0.31 eV wide at half its height in the cold, and 0.32 eV at 300 K. The two states' parabolas cross 5.2 eV up, which is the classical barrier to capture without light. Any error in HSE06's gap passes into these energies. Stiff modes rule the phonons' mean energy, and far softer ones the atoms' motion, so that Huang–Rhys factor can't be trusted. In our tests in GaN, this method's emission peaks were 0.15 to 0.9 eV too low.", "At a charge of −1 the extra electrons spread widely from each of the search's usual starting structures that settled in PBEsol, whose conduction band lies too low. A DX centre isn't ruled out.", "With the Fermi level less than 0.49 eV above the valence-band top its energy is below zero, so it would form until it had pushed the Fermi level back. No growth is in equilibrium with so unstable a crystal. Its own atoms' chemical potentials are on average 0.20 eV higher than those that are used, and one element's may be many times that, which would shift the formation energies, but not the levels.", "At a charge of −1, where it isn't stable, the last carriers may be the band's own, which only so small a cell holds near the defect. Only the nearest neighbours are listed, so longer bonds may be left out. HSE06 often makes so wide a gap too narrow, by a few tenths of an eV or, in the widest, by over 2 eV, so levels may lie further from one edge or both than is given, and one just inside the true gap may be missed. The edges' error also passes into the formation energies of charged states, and of those with a shallow or localised carrier.", "The remaining notes are on the crystal's structure and ground state.", "Its volume ends 9% smaller than in the measured structure from which it began. The calculation leaves out thermal and zero-point expansion."], "on_the_method": {"known_error": "Twenty donors' levels were 0.15 eV from measured ones on average, but the seven deeper than 0.1 eV were 0.4 off and the worst 1.4; formation energies were 0.5 eV off for Schottky and Frenkel pairs, nearly all in halides, and a like calculation of neutral oxygen vacancies was 0.8 eV off."}}, "run_times": {"this_property": ["Our DFT code, r²SCAN single point, 2 runs (36 atoms): 6 s (32 k-points) and 9 s (120 k-points) on 16 vCPUs (AMD EPYC).", "Our DFT code, r²SCAN single point with band energies, 4 runs (36 atoms): from 8 s (32 k-points, bands at 38 k-points) to 12 s (32 k-points, bands at 118 k-points) on 16 vCPUs (AMD EPYC), summing to 37 s.", "Our DFT code, HSE06 single point with band energies (36 atoms, 32 k-points, bands at 1 k-point): 3.3 min on 16 vCPUs (AMD EPYC).", "Our DFT code, r²SCAN DFPT Γ-point phonons, permittivity and Born charges with their ground state (36 atoms, 60 k-points, further k-points of its own for the field's response): 89 s on 16 vCPUs (AMD EPYC).", "pydefect, finite-size charge corrections, 10 runs: 2 to 3 s each on 4 vCPUs, summing to 21 s.", "Its runs, timed or not, include those on the perfect crystal, and any on an element, but not those behind its hull of competing phases."]}}